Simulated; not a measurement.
{"formula": "BaO", "space_group": "Fm-3m", "property": "the gap in a hybrid made for molecules, with unscreened exchange at long range", "method": {"name": "a long-range corrected hybrid, starting from the crystal as relaxed in r²SCAN", "program": "dft", "settings": {"hybrid": "CAM-B3LYP"}, "run_in": "CAM-B3LYP", "as_run": ["The DFT code calculated the crystal as relaxed in r²SCAN, with no atom moved, in CAM-B3LYP, which has 19% exact exchange at short range and 65% at long range, with parameters fitted to molecules."], "in_general": "CAM-B3LYP (Yanai et al., 2004) and LC-ωPBE (Vydrov and Scuseria, 2006) lack a crystal's screening. Spin–orbit coupling and zero-point motion are left out. Allowing for those, in our tests CAM-B3LYP's gaps were 1 to 3 eV too wide in semiconductors and main-group oxides, and LC-ωPBE's 4 to 5, reaching 5 and 7 with partly filled d shells. CAM-B3LYP was within about 1 eV in alkali halides and alkaline-earth fluorides. The DFT code gives the levels and the moments. Our own scripts find the band edges, taking levels between the k-mesh's points from a like hybrid of shorter range."}, "notes": ["The DFT code calculated the crystal as relaxed in r²SCAN, with no atom moved, in CAM-B3LYP, which has 19% exact exchange at short range and 65% at long range, with parameters fitted to molecules."], "values": {"band_gap_by_CAM-B3LYP_in_eV": 6.45}, "structure": {"cell": {"a": 5.544}, "sites": [["Ba", "4a", 0, 0, 0], ["O", "4b", 0.5, 0.5, 0.5]], "relaxed_in": "r²SCAN", "starting_structure": "a measured one from the Crystallography Open Database"}, "notes_on_the_results": {"notes": ["Band gap (CAM-B3LYP): 6.45 eV, direct, at X. r²SCAN's own gap is 2.38 eV, and direct."]}, "run_times": {"this_calculation": ["CAM-B3LYP single point (2 atoms, 6×6×6 k-mesh): 17 s on 16 vCPUs (Intel Xeon).", "The DFT code, double-range-separated hybrid single point with band energies (2 atoms, 6×6×6 k-mesh, bands at 1 k-point): 6 s on 16 vCPUs (Intel Xeon).", "Together these used 6.1 vCPU-minutes."]}}